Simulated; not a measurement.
{"formula": "SrAg2SiF8", "space_group": "P2/m", "property": "orbital make-up of the electronic states", "method": {"name": "r²SCAN, with Löwdin's projections of the states", "program": "our DFT code", "known_error": "In our tests on 61 crystals, our DFT code and VASP agreed within 0.05 eV on a centre and 1 point on a share nine times in ten, but another choice of orbitals often changes a share by 10 to 60% of itself, and typically moves a centre by 0.1 eV, or by 0.3 for an early metal's d and 0.7 for a metal's p."}, "notes": ["Our DFT code projects the states on free atoms' orbitals, made orthogonal by Löwdin's method, and our own script averages over energy, so counts and shares are approximate.", "A shell's centre is the mean energy of the middle 80% of its filled states, over all its element's atoms, and its marks are the means around their 10% and 90% points. Its count includes its share of the bonds, so a formally empty shell has one too.", "What a shell has below the lowest energy that is counted, as in the 2s bands of N, O and F, is left out, so its count can be short.", "Energies are from the valence-band top, and states are counted down to −12 eV. A shell may have gaps between its marks, so its centre is a mean and needn't be a level. Weight in a distant band can pull a mark far out, and the centre too.", "The shares of the highest filled and the lowest empty state are means over any states that are degenerate with them. Those within 0.3 eV can differ, since a flatter band nearby can outweigh that state.", "The empty d shell of Sr is projected on for the shares, and not for the counts.", "The d shell of Sr is wide enough to take in part of the neighbours' states, so its weight in the filled states can be too high.", "The remaining notes are on the crystal's structure and ground state.", "r²SCAN puts Cu's and Ag's filled d levels too high, so such a compound's gap is typically 1 to 2 eV too narrow, and can close."], "caution": "Some of these results are doubtful; see the notes after them.", "values": {"filled_shells": {"Ag 4d": {"electrons_per_atom": 9.9, "centre_eV": -1.06, "lower_mark_eV": -2.6, "upper_mark_eV": -0.3}, "Si 3p": {"electrons_per_atom": 0.6, "centre_eV": -6.97, "lower_mark_eV": -7.2, "upper_mark_eV": -5.4}, "F 2p": {"electrons_per_atom": 5.7, "centre_eV": -4.37, "lower_mark_eV": -6.9, "upper_mark_eV": -2.6}}, "shares_within_0.3_eV_of_the_valence_band_top_percent": {"Ag 4d": 74, "F 2p": 24, "the rest": 1}, "shares_within_0.3_eV_of_the_conduction_band_bottom_percent": {"F 2p": 5, "Sr 4d": 3, "Ag 4d": 2, "the rest": 91}, "shares_of_the_highest_filled_state_percent": {"Ag 4d": 73, "F 2p": 26}, "shares_of_the_lowest_empty_state_percent": {"F 2p": 3, "Sr 4d": 2, "Ag 4d": 2, "the rest": 93}}, "structure": {"cell": {"a": 4.364, "b": 7.034, "c": 5.58, "beta": 95.2}, "sites": [["Ag", "2i", 0, 0.2665, 0], ["Sr", "1g", 0.5, 0, 0.5], ["Si", "1h", 0.5, 0.5, 0.5], ["F", "2m", 0.0046, 0, 0.2576], ["F", "2n", 0.1741, 0.5, 0.3167], ["F", "4o", 0.3669, 0.3245, 0.6744]], "relaxed_in": "r²SCAN", "starting_structure": "a calculated one from the Alexandria database"}, "ground_state": {"method": "r²SCAN", "program": "our DFT code", "energy_above_hull_meV_per_atom": 80, "magnetic_order": "none"}, "notes_on_the_results": {"notes": ["The rest of the states lies in shells that aren't named, such as most elements' outer s, or in no orbital, as between the atoms. At the conduction-band bottom it is so large that the named shells are a poor description. Most metals' empty p shells aren't projected on, so their neighbours' counts and shares take in part of that weight."]}, "run_times": {"this_property": ["Our DFT code, r²SCAN single point with density of states, 2 runs (12 atoms, 120 k-points, 1,040-point k-mesh for the density of states): 24 to 25 s each on 16 vCPUs (AMD EPYC).", "Of these, the runs added for the analysis of the shells (methods run: r²SCAN) used 6.7 vCPU-minutes.", "Of these, the runs added for the analysis of the band edges (methods run: r²SCAN) used 6.4 vCPU-minutes.", "A calculation may also rest on runs that weren't added for it."]}}